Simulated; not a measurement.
{"formula": "Li2CuCo2O6", "space_group": "C2/m", "property": "effective masses", "method": {"name": "r²SCAN+U without spin–orbit coupling or phonons, as the bare bands' conductivity masses, averaged over each edge's carriers at 300 K", "program": "The DFT code and BoltzTraP2 26.3.1"}, "notes": ["A carrier's mass is the harmonic mean over directions.", "The distance to the next band is the least at one k-point, among the states within 0.1 eV of the edge.", "The moments are held in their order, which a real crystal may have lost at 300 K. Another order, even of nearly the same energy, can halve or double a heavy mass.", "These masses can depend strongly on the U, and with the same U two codes differed by a quarter in one of our tests. Real carriers in such a crystal may hop as small polarons, which are left out.", "The remaining notes are on the crystal's structure and ground state.", "r²SCAN binds monovalent Cu in oxides too weakly against divalent Cu and the metal, by about 0.1 eV for each Cu atom in our test against measurement. So it makes Cu₂O unstable against CuO and Cu, though the real one is stable.", "r²SCAN+U can choose the wrong magnetic order, or give one to a crystal that really has none."], "caution": "Some of these results are doubtful; see the notes after them.", "structure": {"cell": {"a": 4.833, "b": 8.527, "c": 4.993, "beta": 107.81}, "sites": [["Li", "4g", 0, 0.1664, 0], ["Cu", "2c", 0, 0, 0.5], ["Co", "4h", 0, 0.3335, 0.5], ["O", "4i", 0.2577, 0, 0.2931], ["O", "8j", 0.2316, 0.1749, 0.7133]], "relaxed_in": "r²SCAN+U (U = 2.3 eV on Co)", "starting_structure": "a calculated one, made by putting other elements into a structure from the Materials Project or the Crystallography Open Database and relaxing it with the learned potential PET-OMat"}, "values": {"electron_mass_mₑ": 12, "electron_masses_by_direction_mₑ": {"along a": 5.0, "along b": 38, "normal to the ab plane": 48}, "electron_density_of_states_mass_mₑ": 15, "effective_density_of_conduction_states_at_300_K_per_cm3": 1.5e+21, "distance_to_the_next_conduction_band_of_its_spin_eV": 0.34, "hole_mass_mₑ": 6.4, "hole_masses_by_direction_mₑ": {"along b": 4.2, "at 11° from [101]": 5.9, "at 13° from [10−1]": 16}, "hole_density_of_states_mass_mₑ": 7.8, "effective_density_of_valence_states_at_300_K_per_cm3": 5.5e+20, "distance_to_the_next_valence_band_of_its_spin_eV": 0.07}, "ground_state": {"method": "r²SCAN+U", "program": "dft", "energy_above_hull_meV_per_atom": 58, "magnetic_order": "antiferromagnetic"}, "notes_on_the_results": {"notes": ["The gap of these bands, 0.55 eV, is well under HSE06's, 1.37, but HSE06 can overstate the gaps of such compounds, so either may be the nearer.", "The magnetic cell is twice as large as the crystal's primitive cell. That folds the bands, so the next band can be the same one, brought from another wavevector.", "The remaining notes are on the crystal's structure and ground state.", "One compound that might be among its lowest competing phases, Cu₅Co₁₉O₃₂ (structure by analogy, space group R3m, with 56 atoms in its primitive cell), went uncalculated, so the energy above the hull may be too low.", "The crystal has moments on Cu, which has no U, and in our tests on such compounds the gap in r²SCAN+U was typically a third of HSE06's."], "on_the_method": {"known_error": "We have no test on magnets or on bands as narrow as its electrons' and holes', whose masses depend strongly on the functional and the U, and whose real carriers often hop as small polarons."}}, "run_times": {"this_property": ["r²SCAN+U single point with band energies, 6 runs (22 atoms, 256 k-points, spin-polarised): from 26 s (bands at 12 k-points) to 2.5 min (bands at 320 k-points) on 16 vCPUs (Intel Xeon), summing to 6.7 min.", "BoltzTraP2, band interpolation and Boltzmann transport (22 atoms, 16 bands, 363 irreducible k-points): 11 s on 4 vCPUs (AMD EPYC).", "Together these used 1.8 vCPU-hours."]}}